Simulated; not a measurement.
{"title": "On LaF₃(0001), TaCl₅ hands one Cl to one La atom, and leaves with one of the surface's halogen atoms", "sort": "barrier of a ligand exchange", "process": "A model of a step in thermal atomic layer etching. Materials and reagents are varied systematically, so this pair needn't be a known or workable etch.", "equation": "F* + TaCl₅ → Cl* + TaFCl₄", "notation": "A star marks what is bound to the surface. Each gas is the one written molecule, though some would condense or form dimers, as those of Al and Ga do strongly.", "surface": "LaF₃(0001). The reacting atom is one of the top La atoms, chosen for its low coordination. It starts with 9 F as neighbours, of which no F is terminal. Only paths that hand the ligand to that atom were searched.", "series": [{"series": "On fluorides and fluorinated surfaces, TaCl₅ hands one Cl to a metal atom, and leaves with one of the surface's halogen atoms", "what_changes": "the surface", "here": "LaF₃(0001)"}, {"series": "On LaF₃(0001), a reagent hands one Cl to one La atom, and leaves with one of the surface's halogen atoms", "what_changes": "the reagent", "here": "TaCl₅"}], "method": {"slab": "The slab was cut from the crystal, at r²SCAN+rVV10's lattice, as a stoichiometric and nonpolar one whose ending the learned potential PET-MAD chose. Both its sides were relaxed in r²SCAN+rVV10 before its lowest atoms were held. For this record DFT relaxed all but the 24 held atoms of the slab's 108 (La₂₇F₈₁), in a periodic cell of 12.39 by 12.39 Å at 60° (1.33 nm²) that is 27.5 Å high.", "dft": "Plane-wave PAW DFT, with a cutoff of 570 eV (around which the plane waves fade out), the Γ point alone, Gaussian smearing of 0.02 eV and a dipole correction. Each gas is one molecule in a box, at the same cutoff. Structures were converged on r²SCAN+rVV10's own forces, to 0.03 eV/Å unless a doubt says otherwise, by our optimiser, in which a learned potential only chooses the next point. Each energy is then a single point with a search for lower electronic states, magnetic ones included. The values in HSE06-D3(BJ), rev-vdW-DF2, RPBE and ωB97M-V are such single points on r²SCAN+rVV10's structures, and not those methods' own minima or saddles. RPBE has no dispersion term, so can put a state that dispersion binds, as it does a large adsorbed molecule, far too high.", "search": "Paths were searched with the potential PET-MAD (PET-MAD-S 1.6, learned from r²SCAN without spin), with D3(BJ) added. From 80 choices of reacting atoms it relaxed 220 poses with the bonds half made, tried to climb from 39 of them to saddles, and drove the bonds from 20 other starts, and found 32 paths, repeats included. The choices were of these sorts: Ta goes to a bridging F of the same La atom; Ta goes to a bridging F that isn't bonded to that La atom. 5 of the lowest paths were then tried in the DFT run that was kept. The record gives one that runs downhill from the gas if there is one, and otherwise the lowest, preferring those without side reactions. Each saddle has a negative curvature in DFT, and was followed down on both sides. A lower path, or another reaction altogether, may exist. Any barrier between the gas and the path's start wasn't searched for in DFT. Where a path's products lie above its saddle, it was ranked mostly by their energy in the potential. The potential also searched for deeper bound states, from about 30 starts in which the ligand had already passed. By the potential, none was deep enough for its rise to the products to exceed the path's largest.", "zero_point_terms": "They are harmonic, from the vibrations of 9 atoms at and around the reacting bonds, with all the others held.", "warnings": "The optimiser's points go through the program's interface for dynamics, which can warn of a trajectory's energy whenever the search jumps to an unrelated structure. A real change of electronic state at a given structure shows against its single point, and is then listed as a doubt."}, "known_errors": ["This sort missed our check against the temperatures at which chlorosilanes begin to exchange Cl for F on fluoride powders, which tests only an order. Over 14 cases, the path's highest point over the free reagent in r²SCAN+rVV10 put 16 of 22 like pairs (73%) in the measured order, where the mark was 75% and chance gives 50%. No other reagent or sort of surface was tested. Si(CH₃)₄, which doesn't react, lay above SiCl₄ on 5 of the 5 fluorides that have both values, where the mark was 5 of 6. No single step's measured barrier was found.", "A search with twice the effort and another seed led DFT to a highest saddle or a product over 0.1 eV lower in 8 of 28 repeated cases (by up to 1.19 eV), and to another sort of outcome in 3. On bare oxides alone, it found a lower one in 4 of 7. A finer k-mesh changed 14 cases' energies by 0.003 eV on average (0.4% of their mean size), and by at most 0.01.", "Molecules and crystals passed our check of the changes between like cases, against measured or tabulated enthalpies, which include the vibrations that these energies lack. r²SCAN+rVV10's mean errors, with their shares of the enthalpies' mean size, were 0.17 eV (5%) for 19 sublimations of halides, 0.10 eV (9%) for 13 gaseous dimers and adducts, 0.31 eV (33%) for 9 gas reactions that each exchange two to four F for Cl (half of it from InF₃ alone) and 0.33 eV (35%) for 4 reactions that form gaseous acetylacetonates. In the first two groups its values mostly lie above the enthalpies. On r²SCAN+rVV10's structures the four shares were 4, 8, 50 and 52% in HSE06-D3(BJ); 11, 10, 39 and 46% in rev-vdW-DF2; 43, 42, 41 and 53% in RPBE; 4, 5, 35 and 24% in ωB97M-V.", "Energies are electronic ones, extrapolated to no smearing, with no zero-point, thermal or entropy terms and no spin–orbit coupling. They hold for this slab and coverage, and the slab's size wasn't varied for this case."], "doubts": ["Some of these results are doubtful; see the notes after them."], "reacting_bonds": {"site_and_mechanism": "Ta goes to a bridging F of the same La atom", "bonds_to_form": ["Cl110–La27", "Ta109–F98"], "bonds_to_break": ["Ta109–Cl110"], "bonds_free_to_break_or_stay": ["F98–La27"]}, "outcome": "Two saddles were found on the path. The step's largest rise is from the path's end to the products apart.", "values": [{"quantity": "barrier", "definition": "The energy of saddle 2 less that of intermediate 1. It's the path's largest rise from a minimum to a later saddle.", "eV": {"r²SCAN+rVV10": 0.72, "HSE06-D3(BJ)": 0.68, "rev-vdW-DF2": 0.61, "RPBE": 0.19, "ωB97M-V": 0.73}, "agreement": "The slab's 4 methods with dispersion span 0.12 eV, or 17% of r²SCAN+rVV10's value.", "zero_point_term_to_add_eV": {"r²SCAN+rVV10": -0.01}}, {"quantity": "saddle's energy from the gas", "definition": "The energy of saddle 2 less that of the reactants apart. It's negative where the saddle lies below the gas's level. Each method takes its own largest such value, among the sound states that it calculated, so in RPBE it's from the reactants apart to saddle 1.", "eV": {"r²SCAN+rVV10": -1.18, "HSE06-D3(BJ)": -1.36, "rev-vdW-DF2": -0.93, "RPBE": 0.07, "ωB97M-V": -1.29}, "agreement": "The slab's 4 methods with dispersion agree on the sign, and span 0.43 eV, or 36% of r²SCAN+rVV10's value. RPBE, without dispersion, has the opposite sign to r²SCAN+rVV10.", "zero_point_term_to_add_eV": {"r²SCAN+rVV10": 0.02}}, {"quantity": "reverse barrier", "definition": "The energy of saddle 2 less that of the path's end. It's the largest such rise on the way back from the path's end. Each method takes its own largest such value, among the sound states that it calculated, so in RPBE it's from the path's end to saddle 1.", "eV": {"r²SCAN+rVV10": 1.28, "HSE06-D3(BJ)": 1.23, "rev-vdW-DF2": 1.06, "RPBE": 0.59, "ωB97M-V": 1.31}, "agreement": "The slab's 4 methods with dispersion span 0.25 eV, or 20% of r²SCAN+rVV10's value.", "zero_point_term_to_add_eV": {"r²SCAN+rVV10": -0.01}}, {"quantity": "largest rise", "definition": "Each method's own largest rise from one state to a later one, between the reactants and the products, among the states that it calculated. In r²SCAN+rVV10 it's from the path's end to the products apart.", "eV": {"r²SCAN+rVV10": 1.99, "HSE06-D3(BJ)": 2.1, "rev-vdW-DF2": 1.61, "RPBE": 0.27, "ωB97M-V": 2.06}, "agreement": "The slab's 4 methods with dispersion span 0.49 eV, or 25% of r²SCAN+rVV10's value.", "zero_point_term_to_add_eV": {"r²SCAN+rVV10": -0.02}}, {"quantity": "adsorption energy", "definition": "The energy of intermediate 1 less that of the reactants apart. It's negative where the gas binds. That state is a chemically bound adduct, with Ta109–F98 formed. Only places near the reacting sites were searched.", "eV": {"r²SCAN+rVV10": -1.9, "HSE06-D3(BJ)": -2.04, "rev-vdW-DF2": -1.53, "RPBE": -0.18, "ωB97M-V": -2.02}, "agreement": "The slab's 4 methods with dispersion agree on the sign, and span 0.51 eV, or 27% of r²SCAN+rVV10's value. RPBE, without dispersion, has the same sign as r²SCAN+rVV10.", "zero_point_term_to_add_eV": {"r²SCAN+rVV10": 0.03}}, {"quantity": "reaction energy", "definition": "The energy of the products apart less that of the reactants apart. It's negative where the step releases energy. The surface after was relaxed from this path's end, and may not be in its lowest form.", "eV": {"r²SCAN+rVV10": -0.46, "HSE06-D3(BJ)": -0.49, "rev-vdW-DF2": -0.38, "RPBE": -0.25, "ωB97M-V": -0.54}, "agreement": "The slab's 4 methods with dispersion agree on the sign, and span 0.16 eV, or 35% of r²SCAN+rVV10's value. RPBE, without dispersion, has the same sign as r²SCAN+rVV10.", "zero_point_term_to_add_eV": {"r²SCAN+rVV10": 0.01}}, {"quantity": "reaction energy before anything leaves", "definition": "The energy of the path's end less that of the reactants apart.", "eV": {"r²SCAN+rVV10": -2.46, "HSE06-D3(BJ)": -2.59, "rev-vdW-DF2": -1.99, "RPBE": -0.52, "ωB97M-V": -2.6}, "agreement": "The slab's 4 methods with dispersion agree on the sign, and span 0.61 eV, or 25% of r²SCAN+rVV10's value. RPBE, without dispersion, has the same sign as r²SCAN+rVV10.", "zero_point_term_to_add_eV": {"r²SCAN+rVV10": 0.03}}, {"quantity": "desorption energy of what leaves", "definition": "The energy of the products apart less that of the path's end. It includes the surface's relaxation afterwards, and no barrier to it was searched for.", "eV": {"r²SCAN+rVV10": 1.99, "HSE06-D3(BJ)": 2.1, "rev-vdW-DF2": 1.61, "RPBE": 0.27, "ωB97M-V": 2.06}, "agreement": "The slab's 4 methods with dispersion agree on the sign, and span 0.49 eV, or 25% of r²SCAN+rVV10's value. RPBE, without dispersion, has the same sign as r²SCAN+rVV10.", "zero_point_term_to_add_eV": {"r²SCAN+rVV10": -0.02}}], "rate_constants": {"about": "log₁₀ of rates in s⁻¹ over one saddle at one site, by harmonic transition-state theory. Each takes its method's energies, and r²SCAN+rVV10's quantum vibrations of the atoms that the zero-point terms cover, with those under 50 cm⁻¹ raised to that. The spread is that of the methods with dispersion. It isn't the whole error, since tunnelling, other paths, anharmonic motion and the other atoms' entropy are left out. None is given where a barrier is too low for the theory, or from a molecule that the method binds by under 3kT. They haven't been checked against measurements, and aren't rates of growth or etching.", "tables": [{"of": "From intermediate 1 over saddle 2. The molecule can desorb instead, so this doesn't rank gases by how readily they react. The products lie above this saddle, so the whole step can be far slower.", "rates": [{"celsius": 150, "log10_per_second": {"r²SCAN+rVV10": 4.1, "HSE06-D3(BJ)": 4.6, "rev-vdW-DF2": 5.5, "RPBE": 10.4, "ωB97M-V": 4.0}, "spread_in_decades": 1.5}, {"celsius": 250, "log10_per_second": {"r²SCAN+rVV10": 5.8, "HSE06-D3(BJ)": 6.1, "rev-vdW-DF2": 6.9, "RPBE": 10.9, "ωB97M-V": 5.7}, "spread_in_decades": 1.2}, {"celsius": 350, "log10_per_second": {"r²SCAN+rVV10": 6.9, "HSE06-D3(BJ)": 7.2, "rev-vdW-DF2": 7.8, "RPBE": null, "ωB97M-V": 6.8}, "spread_in_decades": 1.0}]}, {"of": "Backwards from the path's end over saddle 2. The molecule can desorb instead, so this doesn't rank gases by how readily they react. In RPBE another of the path's rises is larger, so there the step can be slower than this.", "rates": [{"celsius": 150, "log10_per_second": {"r²SCAN+rVV10": -2.3, "HSE06-D3(BJ)": -1.8, "rev-vdW-DF2": 0.2, "RPBE": 6.6, "ωB97M-V": -2.8}, "spread_in_decades": 3.0}, {"celsius": 250, "log10_per_second": {"r²SCAN+rVV10": 0.6, "HSE06-D3(BJ)": 1.0, "rev-vdW-DF2": 2.7, "RPBE": 7.8, "ωB97M-V": 0.2}, "spread_in_decades": 2.5}, {"celsius": 350, "log10_per_second": {"r²SCAN+rVV10": 2.6, "HSE06-D3(BJ)": 2.9, "rev-vdW-DF2": 4.3, "RPBE": 8.6, "ωB97M-V": 2.3}, "spread_in_decades": 2.0}]}]}, "notes": ["Where two minima follow each other on the path, the saddle between them wasn't located. They can differ in conformation or in bonding.", "The potential also found a route to the products apart with no saddle, whose top it puts at -0.4 eV, so the gas may be able to leave without crossing this one.", "The bond Ta109–F98 is already made at the path's start, so the reagent is chemically bound there, and any barrier to that bond's forming is unknown.", "The first search's path had its top at -1.18 eV from the reactants apart in r²SCAN+rVV10, and a saddle at which none of the step's bonds was clearly changing. So the search was repeated from another seed. That gave a path whose saddles and end reach -0.95 eV, and whose reaction energy is -0.46 eV. It may have had no saddle, or a higher start. It was less sound or not clearly better, so this record gives the first. The first's reaction energy is -0.46 eV."], "states": {"about": "All of these are r²SCAN+rVV10's, unless a key names another method. An atom's number is its place in the cell, and a bonded neighbour is any atom within about 1.3 times the sum of the covalent radii, which at a saddle can be a mere contact. Energies count from the surface before the step, with any arriving gas far away. An imaginary wavenumber is from DFT's curvature along a direction that the optimiser's model gave, so its size is a lower limit. A slab's gap and edges are those of the whole thin slab at its k-points, surface states and underside included, so they aren't the material's own. Where a molecule has no bound empty level, its LUMO is a state of its box. The dipole is the whole cell's, and is positive where its positive end is on top. A bond is called parted once it's over a fifth longer than at first, so its atoms can still be bonded neighbours.", "in_order": [{"state": "the surface before the step", "is": "a minimum", "lengths_Å": {"F98–La27": 2.37}, "bonded_neighbours_Å": {"La27": "9 F at 2.37 to 2.97", "F98": "La27 2.37, La7 2.42"}, "bader_charges_e": {"La27": 2.39, "F98": -0.79}, "gap_eV": {"r²SCAN+rVV10": 6.93, "HSE06-D3(BJ)": 9.03}, "band_edges_from_the_vacuum_eV": {"r²SCAN+rVV10": {"highest_filled": -8.97, "lowest_empty": -2.04}, "HSE06-D3(BJ)": {"highest_filled": -10.03, "lowest_empty": -1.0}}, "dipole_e_Å": 0.01}, {"state": "the arriving gas", "is": "a molecule of TaCl₅", "lengths_Å": {"Ta109–Cl110": 2.32}, "bonded_neighbours_Å": {"Ta109": "Cl112 2.27, Cl114 2.27, Cl113 2.27, Cl111 2.32, Cl110 2.32", "Cl110": "Ta109 2.32"}, "bader_charges_e": {"Ta109": 2.56, "Cl110": -0.54}, "homo_lumo_gap_eV": {"r²SCAN+rVV10": 3.79, "HSE06-D3(BJ)": 4.69}}, {"state": "the path's start", "is": "a minimum", "energy_eV": -1.71, "lengths_Å": {"Cl110–La27": 4.29, "Ta109–F98": 2.04, "Ta109–Cl110": 2.32, "F98–La27": 2.64}, "bonded_neighbours_Å": {"La27": "9 F at 2.36 to 2.99, Cl114 3.19", "F98": "Ta109 2.04, La27 2.64, La19 2.67", "Ta109": "F98 2.04, Cl113 2.26, Cl110 2.32, Cl112 2.34, Cl111 2.37, Cl114 2.38", "Cl110": "Ta109 2.32"}, "bader_charges_e": {"La27": 2.38, "F98": -0.78, "Ta109": 2.71, "Cl110": -0.54, "sum over the atoms from the gas": -0.04}, "gap_eV": {"r²SCAN+rVV10": 3.48, "HSE06-D3(BJ)": 4.38}, "dipole_e_Å": -0.13, "other_bonds_since_the_reactants": "La3–F94, La7–Cl111, La14–F96, La15–F99, La19–F98, La19–Cl112, La27–F97 and La27–Cl114 formed, and La7–F98 and La27–F99 parted"}, {"state": "saddle 1", "is": "a saddle", "energy_eV": -1.69, "lengths_Å": {"Cl110–La27": 3.85, "Ta109–F98": 2.06, "Ta109–Cl110": 2.33, "F98–La27": 2.66}, "angles_deg": {"Ta109–Cl110–La27": 81, "F98–La27–Cl110": 51, "Cl110–Ta109–F98": 85, "La27–F98–Ta109": 123}, "imaginary_wavenumber_per_cm": 22, "bonded_neighbours_Å": {"La27": "10 F at 2.36 to 3.07", "F98": "Ta109 2.06, La27 2.66, La19 2.90, La7 2.91", "Ta109": "F98 2.06, Cl113 2.26, Cl110 2.33, Cl114 2.34, Cl112 2.36, Cl111 2.36", "Cl110": "Ta109 2.33"}, "bader_charges_e": {"La27": 2.39, "F98": -0.79, "Ta109": 2.7, "Cl110": -0.56}, "gap_eV": {"r²SCAN+rVV10": 3.5, "HSE06-D3(BJ)": 4.4}, "dipole_e_Å": -0.13, "other_bonds_since_the_reactants": "La3–F94, La7–Cl111, La14–F96, La15–F99 and La19–Cl112 formed, and La7–F98 and La27–F99 parted"}, {"state": "intermediate 1", "is": "a minimum", "energy_eV": -1.9, "lengths_Å": {"Cl110–La27": 3.21, "Ta109–F98": 2.05, "Ta109–Cl110": 2.37, "F98–La27": 2.58}, "bonded_neighbours_Å": {"La27": "9 F at 2.40 to 2.83, Cl110 3.21", "F98": "Ta109 2.05, La27 2.58, La7 2.60", "Ta109": "F98 2.05, Cl113 2.26, Cl114 2.30, Cl111 2.34, Cl110 2.37, Cl112 2.40", "Cl110": "Ta109 2.37, La27 3.21"}, "bader_charges_e": {"La27": 2.39, "F98": -0.78, "Ta109": 2.71, "Cl110": -0.57}, "gap_eV": {"r²SCAN+rVV10": 3.52, "HSE06-D3(BJ)": 4.42}, "dipole_e_Å": -0.18, "other_bonds_since_the_reactants": "La3–F94, La7–Cl111, La15–F99 and La19–Cl112 formed"}, {"state": "intermediate 2", "is": "a minimum", "energy_eV": -1.49, "lengths_Å": {"Cl110–La27": 3.03, "Ta109–F98": 1.95, "Ta109–Cl110": 2.67, "F98–La27": 5.28}, "other_bonds_since_the_reactants": "La7–Cl110 and La19–Cl110 formed"}, {"state": "saddle 2", "is": "a saddle", "energy_eV": -1.18, "lengths_Å": {"Cl110–La27": 2.94, "Ta109–F98": 1.92, "Ta109–Cl110": 3.61, "F98–La27": 5.52}, "angles_deg": {"Ta109–Cl110–La27": 149, "F98–La27–Cl110": 27, "Cl110–Ta109–F98": 62, "La27–F98–Ta109": 106}, "imaginary_wavenumber_per_cm": 19, "bonded_neighbours_Å": {"La27": "8 F at 2.42 to 2.81, Cl110 2.94", "F98": "Ta109 1.92, La7 2.58", "Ta109": "F98 1.92, Cl111 2.24, Cl114 2.27, Cl112 2.28, Cl113 2.30", "Cl110": "La27 2.94, La19 3.10, La7 3.16"}, "bader_charges_e": {"La27": 2.37, "F98": -0.7, "Ta109": 2.69, "Cl110": -0.75}, "gap_eV": {"r²SCAN+rVV10": 3.76, "HSE06-D3(BJ)": 4.71}, "dipole_e_Å": 0.07, "other_bonds_since_the_reactants": "La7–Cl110 and La19–Cl110 formed"}, {"state": "the path's end", "is": "a minimum", "energy_eV": -2.46, "lengths_Å": {"Cl110–La27": 2.91, "Ta109–F98": 1.95, "Ta109–Cl110": 4.94, "F98–La27": 5.72}, "bonded_neighbours_Å": {"La27": "8 F at 2.41 to 2.79, Cl110 2.91", "F98": "Ta109 1.95, La7 2.59", "Ta109": "F98 1.95, F91 2.05, Cl114 2.26, Cl113 2.29, Cl112 2.34, Cl111 2.37", "Cl110": "La27 2.91, La19 3.06, La7 3.07"}, "bader_charges_e": {"La27": 2.37, "F98": -0.71, "Ta109": 2.81, "Cl110": -0.74}, "gap_eV": {"r²SCAN+rVV10": 3.75, "HSE06-D3(BJ)": 4.68}, "dipole_e_Å": -0.25, "other_bonds_since_the_reactants": "La3–Cl112, La5–Cl111, La7–Cl110, La19–Cl110 and F91–Ta109 formed"}, {"state": "the surface after the step", "is": "a minimum", "lengths_Å": {"Cl110–La27": 2.92}, "bonded_neighbours_Å": {"La27": "8 F at 2.42 to 2.80, Cl110 2.92", "Cl110": "La27 2.92, La7 3.06, La19 3.10"}, "bader_charges_e": {"La27": 2.37, "Cl110": -0.75}, "gap_eV": {"r²SCAN+rVV10": 5.94, "HSE06-D3(BJ)": 7.7}, "band_edges_from_the_vacuum_eV": {"r²SCAN+rVV10": {"highest_filled": -8.21, "lowest_empty": -2.27}, "HSE06-D3(BJ)": {"highest_filled": -8.86, "lowest_empty": -1.17}}, "dipole_e_Å": -0.13, "other_bonds_since_the_reactants": "La7–Cl110 and La19–Cl110 formed"}, {"state": "the leaving gas", "is": "a molecule of TaCl₄F", "lengths_Å": {"Ta109–F98": 1.87}, "bonded_neighbours_Å": {"F98": "Ta109 1.87", "Ta109": "F98 1.87, Cl112 2.27, Cl111 2.27, Cl114 2.27, Cl113 2.32"}, "bader_charges_e": {"F98": -0.64, "Ta109": 2.69}, "homo_lumo_gap_eV": {"r²SCAN+rVV10": 4.31, "HSE06-D3(BJ)": 5.24}}]}, "structures": {"about": "Positions in Å of the reacting groups and the atoms that hold them, with the vacuum along +z. The minima and saddles are r²SCAN+rVV10's. The slab is periodic in its plane, so two bonded atoms may be printed a cell apart.", "the path's start": "La3 10.25 -1.19 14.49; La5 8.43 -4.70 14.44; La7 6.02 -1.25 14.49; La19 8.34 2.27 14.49; La27 4.10 2.57 14.46; F91 8.88 -2.79 15.73; F98 6.15 1.79 15.93; Ta109 6.12 1.78 17.97; Cl110 6.16 4.10 17.90; Cl111 6.12 -0.58 17.66; Cl112 8.45 1.78 17.78; Cl113 5.96 1.60 20.22; Cl114 3.78 1.84 17.55", "saddle 1": "La3 10.27 -1.18 14.48; La5 8.43 -4.67 14.44; La7 6.04 -1.20 14.49; La19 8.34 2.28 14.50; La27 4.03 2.50 14.49; F91 8.90 -2.75 15.71; F98 5.97 1.34 15.89; Ta109 6.05 1.37 17.95; Cl110 5.72 3.68 17.74; Cl111 6.42 -0.94 17.69; Cl112 8.35 1.76 17.66; Cl113 6.10 1.30 20.21; Cl114 3.74 1.08 17.73", "saddle 2": "La3 10.34 -1.38 14.47; La5 8.39 -4.75 14.43; La7 6.14 -1.18 14.48; La19 8.32 2.32 14.50; La27 3.98 2.44 14.48; F91 8.92 -2.88 15.73; F98 6.74 -1.66 16.94; Ta109 6.98 -1.11 18.76; Cl110 6.00 1.38 16.33; Cl111 7.49 -3.20 19.40; Cl112 8.84 0.01 18.06; Cl113 7.20 -0.15 20.84; Cl114 4.74 -0.77 18.83", "the path's end": "La3 10.43 -1.31 14.45; La5 8.35 -4.83 14.42; La7 6.16 -1.17 14.52; La19 8.30 2.33 14.50; La27 4.00 2.42 14.48; F91 9.08 -2.92 15.94; F98 7.04 -1.79 16.87; Ta109 8.49 -2.62 17.88; Cl110 6.02 1.35 16.28; Cl111 7.39 -4.68 17.49; Cl112 9.71 -0.64 17.66; Cl113 10.33 -3.75 18.64; Cl114 7.50 -2.16 19.86"}, "notes_on_the_results": {"doubts": ["Intermediate 2 lies 0.41 eV above intermediate 1. No path up to it was converged, so a higher saddle may lie there.", "By the path's start, La14–F96 formed too. The equation doesn't show that, and the energies include it.", "At saddle 2 none of the step's own bonds is clearly forming or breaking: each is either well beyond a bond's length or little changed by the unstable mode, in which Cl113 moves most. So it's either a very loose saddle or that of another motion on the way, such as a group's turning. Values that rest on it are this path's, and a better path may lie lower.", "DFT also converged a saddle 0.40 eV lower, on a proposed path that the kept run didn't follow. That may belong to only a part of the step or lead to a poorer product, or the barrier may be that much lower."]}, "run_times": ["search for a molecule's low forms with the learned potential OrbMol-v2, 2 runs (6 atoms): 12 to 13 s each on 8 vCPUs (Intel Xeon).", "search for the step's paths with the learned potential PET-MAD and D3(BJ), 2 runs (114 atoms): 5,447 to 6,498 s each on 16 vCPUs (AMD EPYC, Intel Xeon).", "r²SCAN+rVV10 relaxation, with the learned potential PET-MAD choosing the steps, 13 runs (108 to 114 atoms): 36 to 189 s each on 16 vCPUs (AMD EPYC, AMD EPYC 9755, Intel Xeon 6975P-C).", "r²SCAN+rVV10 single point, with a search for lower electronic states, 22 runs (108 to 114 atoms): 63 to 298 s each on 16 vCPUs (AMD EPYC, AMD EPYC 9755, Intel Xeon, Intel Xeon 6975P-C).", "r²SCAN+rVV10 relaxation of a molecule in the DFT code, with the learned potential PET-MAD choosing the steps, 4 runs (6 atoms): 24 to 63 s each on 8 vCPUs (AMD EPYC 9755, Intel Xeon).", "r²SCAN+rVV10 single point of a molecule in the DFT code, with a search for lower electronic states, 7 runs (6 atoms): 42 to 105 s each on 8 vCPUs (AMD EPYC, AMD EPYC 9755, Intel Xeon).", "r²SCAN+rVV10 search for saddles and their ends in the DFT code, with the learned potential PET-MAD choosing the steps, 2 runs (114 atoms): 1,833 to 1,909 s each on 16 vCPUs (AMD EPYC, Intel Xeon).", "rev-vdW-DF2 single point of a molecule in the DFT code, with a search for lower electronic states, 5 runs (6 atoms): 31 to 66 s each on 8 vCPUs (AMD EPYC, AMD EPYC 9755, Intel Xeon).", "RPBE single point of a molecule in the DFT code, with a search for lower electronic states, 5 runs (6 atoms): 19 to 36 s each on 8 vCPUs (AMD EPYC, AMD EPYC 9755, Intel Xeon).", "HSE06-D3(BJ) single point of a molecule in the DFT code, with a search for lower electronic states, 3 runs (6 atoms): 43 to 57 s each on 8 vCPUs (AMD EPYC 9755, Intel Xeon).", "ωB97M-V single point of a molecule in the DFT code, with a search for lower electronic states, 3 runs (6 atoms): 96 to 110 s each on 8 vCPUs (AMD EPYC 9755, Intel Xeon).", "rev-vdW-DF2 single point, with a search for lower electronic states, 3 runs (108 atoms): 46 to 99 s each on 16 vCPUs (AMD EPYC).", "RPBE single point, with a search for lower electronic states, 3 runs (108 atoms): 44 to 88 s each on 16 vCPUs (AMD EPYC).", "HSE06-D3(BJ) single point, with a search for lower electronic states, 2 runs (108 atoms): 15 to 19 s each on one H200.", "ωB97M-V single point, with a search for lower electronic states, 3 runs (108 atoms): 28 to 39 s each on one H200.", "rev-vdW-DF2 single points on 6 structures in the DFT code, with a search for lower electronic states (114 atoms): 451 s on 16 vCPUs (Intel Xeon).", "RPBE single points on 6 structures in the DFT code, with a search for lower electronic states (114 atoms): 229 s on 16 vCPUs (AMD EPYC).", "HSE06-D3(BJ) single points on 6 structures in the DFT code, with a search for lower electronic states (114 atoms): 109 s on one H100.", "ωB97M-V single points on 6 structures in the DFT code, with a search for lower electronic states (114 atoms): 240 s on one H100.", "r²SCAN+rVV10 force constants by finite differences in the DFT code, 12 runs (108 to 114 atoms): 241 to 1,124 s each on 16 vCPUs (AMD EPYC, AMD EPYC 9755, Intel Xeon, Intel Xeon 6975P-C).", "r²SCAN+rVV10 force constants by finite differences in the DFT code, 3 runs (6 atoms): 188 to 307 s each on 8 vCPUs (AMD EPYC 9755, Intel Xeon).", "rev-vdW-DF2 single points on 4 structures in the DFT code, with a search for lower electronic states (114 atoms): 480 s on 16 vCPUs (AMD EPYC 9755).", "RPBE single points on 4 structures in the DFT code, with a search for lower electronic states (114 atoms): 249 s on 16 vCPUs (Intel Xeon 6975P-C).", "HSE06-D3(BJ) single points on 4 structures in the DFT code, with a search for lower electronic states (114 atoms): 83 s on one H100.", "ωB97M-V single points on 4 structures in the DFT code, with a search for lower electronic states (114 atoms): 141 s on one H100.", "search for bound states with the learned potential PET-MAD and D3(BJ) (114 atoms): 233 s on 16 vCPUs (AMD EPYC).", "HSE06-D3(BJ) single point, with a search for lower electronic states (108 atoms): 15 s on one H100.", "search for low forms with the learned potential PET-MAD and D3(BJ) (108 atoms): 1,321 s on 16 vCPUs (AMD EPYC).", "r²SCAN+rVV10 relaxation of a molecule in the DFT code, with the learned potential OrbMol-v2 choosing the steps, 3 runs (6 atoms): 23 to 43 s each on 16 vCPUs (AMD EPYC, Intel Xeon).", "HSE06-D3(BJ) single point of a molecule in the DFT code, with a search for lower electronic states (6 atoms): 8 s on one H200.", "ωB97M-V single point of a molecule in the DFT code, with a search for lower electronic states (6 atoms): 14 s on one H200.", "HSE06-D3(BJ) single point of a molecule in the DFT code, with a search for lower electronic states (6 atoms): 13 s on one H100.", "ωB97M-V single point of a molecule in the DFT code, with a search for lower electronic states (6 atoms): 13 s on one H100."]}